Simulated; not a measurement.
{"formula": "TiO2", "space_group": "I4_1/amd", "property": "a dopant's or impurity's charge states, levels and formation energy", "of": {"defect": "interstitial P"}, "series": ["Guests between the atoms in TiO2 (I4_1/amd)", "P between the atoms in different crystals"], "results": {"r²SCAN": {"method": {"name": "r²SCAN supercell at one k-point, searched from several starting structures in PBEsol, corrected for its size, and set against HSE06's band edges, with the energies of the states that are stable or nearly so from a larger supercell of 144 atoms", "program": "VASP 6.6.1 for the supercells and the alignment of the band edges, and our DFT code for the host's permittivities, gap in HSE06 and competing phases, with our own scripts for the search, the relaxations and the size correction", "known_error": "As it's run here, against 10 measured levels of interstitials (all in Si or Ge), this method was 0.08 eV off on average, or 7% of the gap (18% at worst), where guessing mid-gap is 27% off. Any that it didn't find in the gap (2) count as at its edge. That passed our mark. The tests of the method as it's run here weren't blind: the calculation, and our rules for which values count, were refined after results on those cases had been seen, though nothing was fitted to them. Formation energies were checked only for 8 interstitial 3d metals in Si, and were 0.43 eV (16%) from measured ones on average, and mostly too low.", "formation_energies": "They are VASP's, all lowered by 0.30 eV, which is our DFT code's difference from it on single points at a charge of +5, each with its own elements. That is because VASP's PAW files here are lighter. The codes' difference can change with the guest's valence and bonds, so at another charge most of that shift may not apply."}, "values": {"host_band_gap_in_HSE06_eV": 3.63, "stable_charges": [5, 4, 3], "further_charges_may_be_stable": true, "transition_levels": [{"charges": "+5/+4", "rests_on": "a hydrogen-like model with r²SCAN's band mass", "above_valence_band_eV": 3.52, "below_conduction_band_eV": 0.11, "kind": "shallow donor"}, {"charges": "+4/+3", "above_valence_band_eV": null, "below_conduction_band_eV": null}], "formation_energy_with_fermi_level_at_valence_band_top_eV": {"+5": -15.02, "+4": -11.5, "+3": null}, "formation_energy_with_fermi_level_in_mid_gap_eV": -5.94, "growth_for_these_energies": {"favours_the_defect": "most", "chemical_potentials_from_elements_at_0_K_eV": {"P": 0.0}, "in_equilibrium_with": ["elemental P"]}}, "bader_charges": {"method": "Bader's partition of r²SCAN's density in our DFT code, on VASP's structures and spins, in units of e. They are usually much smaller than formal charges.", "by_the_cell's_charge": {"+5": {"guest": 3.86, "nearest_neighbours": [{"element": "O", "count": 5, "mean_charge": -1.44, "in_the_perfect_crystal": -1.19}]}}}, "second_code": {"method": "Our DFT code repeated the stable states in r²SCAN as single points on VASP's structures and spins, with its own PAW files and its own energies of the elements. It then searched each for a lower electronic state, with the spin free and the atoms held. The structures, the band edges, any change in a larger supercell and any hydrogen-like estimate are taken from the first calculation, so those aren't checked.", "formation_energy_from_the_elements_in_mid_gap": {"VASP_eV": -5.64, "dft_eV": -5.94, "difference_as_percent": -5.4}, "search_by_charge": {"+5": "It found no state more than 0.05 eV lower."}}}, "HSE06": {"method": {"name": "HSE06 supercell at one k-point, with the atoms relaxed from where r²SCAN left them after a search in PBEsol, and corrected for its size, with r²SCAN's changes of energy in a larger supercell of 144 atoms", "program": "Our DFT code, after the semilocal runs in VASP 6.6.1, with our own scripts for the search, the relaxations and the size correction", "known_error": "As it's run here, against 9 measured levels of interstitials (all in Si or Ge), this method was 0.13 eV off on average, or 12% of the gap (28% at worst), where guessing mid-gap is 26% off. Any that it didn't find in the gap (2) count as at its edge. That missed our pass mark, since it lacked over a fifth of the levels. It gave no value for 1 more. The tests of the method as it's run here weren't blind: the calculation, and our rules for which values count, were refined after results on those cases had been seen, though nothing was fitted to them."}, "values": {"host_band_gap_eV": 3.67, "stable_charges": null, "transition_levels": [{"charges": "+5/+4", "rests_on": "a hydrogen-like model with r²SCAN's band mass", "above_valence_band_eV": 3.56, "below_conduction_band_eV": 0.11, "kind": "shallow donor"}, {"charges": "+4/+3", "above_valence_band_eV": null, "below_conduction_band_eV": null}, {"charges": "+3/+2", "above_valence_band_eV": null, "below_conduction_band_eV": null}, {"charges": "+2/+1", "above_valence_band_eV": null, "below_conduction_band_eV": null}, {"charges": "+1/0", "above_valence_band_eV": null, "below_conduction_band_eV": null}]}}, "DD-RSH-CAM": {"method": {"name": "DD-RSH-CAM supercell at one k-point, with the atoms relaxed from where r²SCAN left them after a search in PBEsol, and corrected for its size, with r²SCAN's changes of energy in a larger supercell of 144 atoms", "program": "Our DFT code, after the semilocal runs in VASP 6.6.1, with our own scripts for the search, the relaxations and the size correction", "known_error": "As it's run here, against 9 measured levels of interstitials (all in Si or Ge), this method was 0.23 eV off on average, or 20% of the gap (54% at worst), and mostly too high, where guessing mid-gap is 26% off. Any that it didn't find in the gap (2) count as at its edge. That missed our pass mark, since it lacked over a fifth of the levels. It gave no value for 1 more. The tests of the method as it's run here weren't blind: the calculation, and our rules for which values count, were refined after results on those cases had been seen, though nothing was fitted to them."}, "values": {"host_band_gap_eV": 4.66, "stable_charges": null, "transition_levels": [{"charges": "+5/+4", "above_valence_band_eV": 3.96, "below_conduction_band_eV": 0.7}, {"charges": "+4/+3", "above_valence_band_eV": null, "below_conduction_band_eV": null}, {"charges": "+3/+2", "above_valence_band_eV": null, "below_conduction_band_eV": null}, {"charges": "+2/+1", "above_valence_band_eV": null, "below_conduction_band_eV": null}, {"charges": "+1/0", "above_valence_band_eV": null, "below_conduction_band_eV": null}], "capture_of_a_carrier": {"charge_before": 4, "captures": "hole", "zero_phonon_line_eV": 3.96, "relaxation_energy_eV": 1.25, "mean_phonon_energy_meV": 85, "huang_rhys_factor": 14.8, "classical_barrier_to_nonradiative_capture_eV": 1.46, "emission_peak_if_radiative_eV": 2.71, "emission_width_at_300_K_eV": 0.8}}}}, "agreement": "This defect has no settled list of stable charges in HSE06 or DD-RSH-CAM, so the functionals aren't compared on those, or on whether it has donor or acceptor levels. The one level that can be compared is (+5/+4): r²SCAN, HSE06 and DD-RSH-CAM put it 97%, 97% and 85% of the way up their gaps, and differ by 12% of the gap. In r²SCAN and HSE06 it is taken as shallow, with a hydrogen-like model's depth. Levels that aren't settled in r²SCAN, HSE06 and DD-RSH-CAM are left out of this comparison, and may differ more. These results aren't independent: the hybrids start from r²SCAN's structures and spins, or from each other's, and try no other charge, and r²SCAN takes HSE06's band edges.", "formation_energy_from_the_elements_in_mid_gap": {"about": "The guest comes from its element at 0 K, and any atom that it replaces returns to its own, so no compound limits their chemical potentials. The Fermi level is in the middle of HSE06's gap, and each method has its own lowest charge there. The elements have r²SCAN's structures and magnetic orders in each method, but for weak moments and moves worth under 0.05 eV, and any change that r²SCAN found in a larger supercell is added in each. Unless it's noted otherwise, the r²SCAN and rev-vdW-DF2 values are VASP's, shifted by our DFT code's difference from it on single points in r²SCAN. The HSE06 value comes from the same code and supercells as its levels, with no dispersion forces. The rev-vdW-DF2 value comes from single points in VASP on r²SCAN's structures and spins, at each charge within 0.5 eV of the lowest in r²SCAN. HSE06's and rev-vdW-DF2's formation energies haven't been checked against measurements. The shift of VASP's values is 0.30 eV downwards.", "r²SCAN": {"program": "VASP, shifted towards our DFT code", "charge": 5, "energy_eV": -5.94}, "HSE06": {"program": "our DFT code", "charge": 5, "energy_eV": -6.88, "by_charge_with_fermi_level_at_valence_band_top_eV": {"+5": -16.06}}, "rev-vdW-DF2": {"program": "VASP, shifted towards our DFT code", "charge": 5, "energy_eV": -5.39}, "agreement": {"on_the_sign": "they agree", "spread_eV": 1.49, "spread_as_percent_of_the_mean_size": 25}}, "explaining_quantities": {"about": "These are for the first supercell, and the charges that came out stable, except those whose energy is only an estimate. Each functional relaxes from the last one's structure, and stops once it's predicted to gain under 8 meV more (16 in r²SCAN, after its first step), so distances may be a few hundredths of an Å off its own minimum, or still the last one's. One k-point can split bonds that should be equal, by as much as 6% for a soft centre in a narrow gap, and so a splitting of that size doesn't show a real distortion. A guest's move off its site may be false too. Orbitals are Kohn–Sham ones at the supercell's one k-point, which misses the band edges, and count from that functional's own valence-band top with no correction for the cell's charge, so they aren't transition levels. The nearest atoms needn't all be bonded.", "host_band_edges_on_r²SCAN's_structure_with_the_mean_potentials_aligned": {"r²SCAN": {"valence_band_top_eV": 0.0, "conduction_band_bottom_eV": 2.51}, "HSE06": {"valence_band_top_eV": -0.63, "conduction_band_bottom_eV": 3.0}}, "host_static_permittivity_in_r²SCAN_principal_values": [27.2, 58.1, 58.1], "r²SCAN": {"moments_and_shares": "within VASP's atomic spheres", "by_charge": {"+5": {"nearest_atoms_Å": {"O": [1.57, 1.61, 1.61, 1.69, 1.7]}, "largest_move_of_a_host_atom_Å": 0.8, "the_cell's_moment_μB": 0, "highest_filled_orbital": {"eV": -0.08, "percent_on_the_guest": 0}, "lowest_empty_orbital": {"eV": 2.94, "percent_on_the_guest": 0}}}}, "HSE06": {"moments_and_shares": "Hirshfeld's and Voronoi's, in our DFT code", "by_charge": {"+5": {"is_settled": false, "nearest_atoms_Å": {"O": [1.57, 1.6, 1.6, 1.69, 1.7]}, "largest_move_of_a_host_atom_Å": 0.81, "the_cell's_moment_μB": 0, "highest_filled_orbital": {"eV": -0.06, "percent_on_the_guest": 0}, "lowest_empty_orbital": {"eV": 4.19, "percent_on_the_guest": 0}}}}, "DD-RSH-CAM": {"moments_and_shares": "Hirshfeld's and Voronoi's, in our DFT code", "by_charge": {"+5": {"is_settled": false, "nearest_atoms_Å": {"O": [1.56, 1.59, 1.59, 1.69, 1.69]}, "largest_move_of_a_host_atom_Å": 0.83, "the_cell's_moment_μB": 0, "highest_filled_orbital": {"eV": -0.07, "percent_on_the_guest": 0}, "lowest_empty_orbital": {"eV": 5.16, "percent_on_the_guest": 0}}, "+4": {"is_settled": false, "nearest_atoms_Å": {"O": [1.56, 1.59, 1.6, 1.68, 1.69]}, "largest_move_of_a_host_atom_Å": 0.88, "the_cell's_moment_μB": 1, "moment_on_the_guest_μB": 0.01, "highest_filled_orbital": {"eV": 2.55, "percent_on_the_guest": 1}, "lowest_empty_orbital": {"eV": 5.17, "percent_on_the_guest": 0}}}}}, "structure": {"host": {"relaxed_in": "r²SCAN", "relaxed_by": "our DFT code", "origin_choice": 2, "cell": {"a": 3.778, "c": 9.58}, "sites": [["Ti", "4a", 0, 0.75, 0.125], ["O", "8e", 0, 0.25, 0.0823]], "starting_structure": "a measured one from the Crystallography Open Database"}, "defect_in_r²SCAN": {"supercell_vectors_Å": [[0.0, 0.0, 9.58], [-7.555, 7.555, 0.0], [-9.444, -1.889, 4.79]], "the_16_nearest_atoms_from_the_guest_by_charge_Å": {"+5": [["O", 0.01, -0.01, -1.57], ["O", 0.01, 1.47, 0.65], ["O", 0.01, -1.48, 0.65], ["O", -1.69, 0.0, 0.11], ["O", 1.7, -0.01, 0.11], ["Ti", -2.06, 0.02, -1.98], ["Ti", 2.07, -0.04, -1.98], ["Ti", -2.05, -2.02, 0.4], ["Ti", 2.07, 2.01, 0.41], ["Ti", -2.05, 2.03, 0.42], ["Ti", 2.07, -2.04, 0.42], ["O", -2.0, -1.87, -1.53], ["O", 2.01, 1.86, -1.53], ["O", -2.0, 1.89, -1.53], ["O", 2.02, -1.9, -1.53], ["O", 0.02, -0.01, 3.18]]}}}, "notes": {"on all the methods": ["Charges from +5 to −3 were calculated, in a supercell of 72 atoms whose images lie 9.6 Å apart. There, at one mean-value k-point, away from Γ, VASP relaxed 51 defect structures with PBEsol, and then, with r²SCAN, the best at each charge that the defect held. A relaxation stops, often at its first step in the second functional, once it is predicted to gain under 4 meV more in the first or 8 meV in the second (16 after its first step), and that gain is counted. One that runs out of steps may have up to 50 meV left. The size correction (after Kumagai and Oba) uses a static permittivity of 27 to 58 by axis. Of the structures in PBEsol, 12 began from random places, at a charge of +5. Where PBEsol left other forms near the best there, the lowest few were relaxed in r²SCAN too. Last, five in PBEsol began from the best structure of a nearby charge. That stage found no clearly lower state that is counted.", "Only its likeliest places and some random ones were calculated, so a lower one may have been missed.", "A guest that takes a host atom's site, and leaves that atom between the others, can count as this defect too, but the search often misses such forms. The values aren't compared with those of the two as separate defects, which may cost less.", "Only the nearest neighbours are listed, so longer bonds may be left out.", "Every value leaves out spin–orbit coupling, which in r²SCAN hardly changes the host's gap.", "The host was relaxed with its symmetry kept. On a coarser k-mesh that both codes took, VASP's gap with the supercell's PAW files differs from our DFT code's in HSE06 by −0.082 eV (−2.3%), and in DD-RSH-CAM by −0.095 eV (−2.1%). The conduction-band bottom is set by our DFT code's gap, so depths below it from VASP's cells would change by as much against VASP's own.", "DD-RSH-CAM's share of exact exchange comes from the electronic permittivity in r²SCAN, and wasn't made self-consistent. Fitted to the screening in the random-phase approximation on r²SCAN's bands, its inverse range is 1.39 Å⁻¹.", "The search can still miss a lower structure. In 91 settled defects of a random sample, twelve further random starting structures at each charge that they held lowered the least energy at some Fermi level by over 0.1 eV in 11, in r²SCAN's first supercell. The median of those falls was 0.4 eV (17% of the gap), and the largest 1.9 eV. Counting unstable charges too, 27 of 424 states fell by over 0.1 eV. This record's values include no such further random structures.", "To scale any error here, 0.1 eV is 2.8% of this crystal's gap in HSE06. The tests and other runs of ours that the methods' notes cite mostly used earlier builds of the programs."], "on r²SCAN": ["Aligned by the mean electrostatic potential, HSE06's valence-band top lies 0.63 eV below r²SCAN's, and its conduction-band bottom 0.49 eV above r²SCAN's, whose gap is 2.51 eV with the supercell's settings. Unless it is said below, a deep level stays put while those edges move, so its depth changes by that edge's shift.", "With r²SCAN, VASP also relaxed the states that are stable or nearly so in a larger supercell, of 144 atoms whose images lie 12.2 Å apart, and corrected them likewise. That changed their energies by +0.20 eV at +5 and +0.14 eV at +4 with the electron trapped. The results include those changes, while the structures are the first cell's. Any other charge takes the change of the nearest one that was repeated without a trapped carrier. Counting from the valence-band top, the first cell alone gave (+5/+4) shallow, about 0.11 eV from the conduction-band bottom by a hydrogen-like model; (+4/+3) not settled; (+3/+2) not settled; (+2/+1) not settled; (+1/0) not settled. A still larger cell might move the formation energy by up to as much again, either way.", "The level (+5/+4) is shallow: no deeper state of its electron was found by a search that began in PBEsol, and a hydrogen-like model with a calculated band mass of 0.63 free-electron masses binds it by roughly 0.11 eV. The level (+4/+3) isn't settled: at a charge of +3, its electron might trap itself in so polar a crystal, and no distortion that would trap it was calculated. It isn't known whether the defect can turn negative.", "At a charge of +5, it has 5 O at 1.57 to 1.70 Å, and one O atom has moved 0.8 Å towards it.", "At a charge of +3 it or the atoms near it can rearrange, but the best such structure that was found misses being stable by 0.69 eV where it comes nearest: it has 4 O at 1.62 to 1.81 Å.", "At a charge of +5 the correction for the cell's size is 1.7 eV. It takes the charge as a point, and hasn't been tested here at so high a charge, so what rests on that state is less sure than usual.", "These further numbers aren't settled. By r²SCAN's own states, at +5, +4, +3, +1 and −1, the metastable (+4/+3) lies 0.87 eV below the conduction-band bottom.", "Whether a charge more negative than +3 is stable isn't known, since that turns on an energy that this method can't give.", "These numbers aren't settled, and are only for information. With the Fermi level at the valence-band top, the formation energy came out at −7.93 eV or less at a charge of +3, −4.34 eV or less at +2, −0.72 eV or less at +1, 2.91 eV or less at 0 and 8.89 eV at −1. A bound isn't a run's energy, but that of the next charge with a weakly bound carrier added.", "With the Fermi level less than 3.00 eV above the valence-band top its energy is below zero, so it would form until it had pushed the Fermi level back.", "The size correction reaches 1.7 eV in the first supercell, so the energy at a charge of +5 is less sure. In such a compound of Ti, HSE06's gap may be too wide as well as too narrow, and the levels' depths err with it. The edges' error also passes into the formation energies of charged states, and of those with a shallow or localised carrier.", "The chemical potentials rest on energies at 0 K in r²SCAN, by our DFT code, of the elements, the host and any competing phases, each relaxed within its symmetry and searched for lower magnetic states in small cells. Those phases were picked from lists of known and predicted crystals by earlier calculations and learned potentials' estimates, so one may have been missed. Unmeasured cells that seem to be only the host with a little of the guest weren't counted."], "on HSE06": ["Our DFT code then relaxed the perfect cell and seven of the defect's structures in HSE06, on the same lattice. The perfect cell's atoms moved by up to 0.01 Å, which gained 0.06 eV, and the defect's structures were given the same moves beforehand. The valence-band top and the gap of 3.67 eV are HSE06's by our DFT code for the crystal's own cell, whose atoms were relaxed likewise, but on a k-mesh and with its symmetry kept. That widened the gap by 0.04 eV.", "At each structure's end our DFT code searched for a lower electronic state, with the net spin free. The atoms were held in that search, so it can miss a state that is lower only once they have moved. For the states that count it found none more than 0.03 eV lower.", "With r²SCAN, VASP also relaxed the states that are stable or nearly so in a larger supercell, of 144 atoms whose images lie 12.2 Å apart, and corrected them likewise. That changed their energies by +0.20 eV at +5 and +0.14 eV at +4. HSE06 wasn't run in that cell, and its energies at those charges are given the same changes. Any other charge takes the change of the nearest one that was repeated without a trapped carrier. Where its own electron is spread and not trapped, that state takes the change of the one without it.", "As the Fermi level rises through the gap, the defect's charge seems to go from +5 to +4, then +3, then +2, then +1, then 0. (+5/+4) is shallow: no deeper state of its electron was found, and a hydrogen-like model with a calculated band mass of 0.63 free-electron masses binds it by roughly 0.11 eV. (+4/+3) isn't settled: at a charge of +3, its electron might trap itself in so polar a crystal, and no distortion that would trap it was calculated. (+3/+2) isn't settled: at a charge of +3, its electron might trap itself in so polar a crystal, and no distortion that would trap it was calculated. (+2/+1) isn't settled: at a charge of +2, a further electron may well be held like the one before it, but this method can't show by how much. (+1/0) isn't settled: at a charge of +1, a further electron may well be held like the one before it, but this method can't show by how much. It isn't known whether the defect can turn negative.", "Counting from the valence-band top, the study from r²SCAN's energies, in HSE06's gap of 3.63 eV on r²SCAN's structure, has (+5/+4) shallow, about 0.11 eV from the conduction-band bottom by a hydrogen-like model; (+4/+3) not settled; (+3/+2) not settled; (+2/+1) not settled; (+1/0) not settled. Not all of that study's levels are settled.", "At a charge of +5, it has 5 O at 1.57 to 1.70 Å, and one O atom has moved 0.8 Å towards it.", "The defect's own relaxation in HSE06 gained 0.06 eV at +5, 0.09 eV at +4, 0.08 eV at +3, 0.11 eV at +1 and 0.21 eV at −1.", "At a charge of +5 the correction for the cell's size is 0.3 eV. It takes the charge as a point, and hasn't been tested here at so high a charge, so what rests on that state is less sure than usual.", "These further numbers aren't settled. By HSE06's own states, at +5, +4, +3, +1 and −1, (+4/+3) lies 1.03 eV inside the conduction band.", "A shallow level's depth isn't the hybrid's own, since the model takes the mass and permittivity that the study in r²SCAN used. In such a compound of Ti, HSE06's gap may be too wide as well as too narrow, and the levels' depths err with it."], "on DD-RSH-CAM": ["Our DFT code then relaxed the perfect cell and seven of the defect's structures in DD-RSH-CAM, on the same lattice. The perfect cell's atoms moved by up to 0.02 Å, which gained 0.19 eV, and the defect's structures were given the same moves beforehand. The valence-band top and the gap of 4.66 eV are DD-RSH-CAM's by our DFT code for the crystal's own cell, whose atoms were relaxed likewise, but on a k-mesh and with its symmetry kept. That widened the gap by 0.09 eV. DD-RSH-CAM's share of exact exchange falls from 100% at short range to 17% at long range, which is the inverse of the crystal's electronic permittivity, and is half way between at 0.3 Å. Where a band edge is made of d levels whose shell isn't full, DD-RSH-CAM's gap can be far too wide: by 1 to 3 eV in the monoxides from MnO to NiO (Liu et al., 2020, J. Phys.: Condens. Matter 32, 015502). In our tests it is 0.7 eV too wide in TiO₂, whose shell is empty, and in LiCoO₂, whose cobalt has no moment, it is 6.5 eV where HSE06 gives 4.2.", "At each structure's end our DFT code searched for a lower electronic state, with the net spin free. The atoms were held in that search, so it can miss a state that is lower only once they have moved. For the states that count it found none more than 0.03 eV lower.", "With r²SCAN, VASP also relaxed the states that are stable or nearly so in a larger supercell, of 144 atoms whose images lie 12.2 Å apart, and corrected them likewise. That changed their energies by +0.20 eV at +5 and +0.14 eV at +4. DD-RSH-CAM wasn't run in that cell, and its energies at those charges are given the same changes. Any other charge takes the change of the nearest one that was repeated without a trapped carrier. Where its own electron is spread and not trapped, that state takes the change of the one without it.", "As the Fermi level rises through the gap, the defect's charge seems to go from +5 to +4, then +3, then +2, then +1, then 0. (+5/+4) lies 3.96 eV above the valence-band top and 0.70 eV below the conduction-band bottom. (+4/+3) isn't settled: at a charge of +3, a further electron may well be held like the one before it, but this method can't show by how much. (+3/+2) isn't settled: at a charge of +3, a further electron may well be held like the one before it, but this method can't show by how much. (+2/+1) isn't settled: at a charge of +2, a further electron may well be held like the one before it, but this method can't show by how much. (+1/0) isn't settled: at a charge of +1, a further electron may well be held like the one before it, but this method can't show by how much. It isn't known whether the defect can turn negative.", "Counting from the valence-band top, the study from r²SCAN's energies, in HSE06's gap of 3.6 eV, has (+5/+4) shallow, about 0.11 eV from the conduction-band bottom by a hydrogen-like model; (+4/+3) not settled; (+3/+2) not settled; (+2/+1) not settled; (+1/0) not settled. Not all of that study's levels are settled.", "At a charge of +4, with one unpaired electron and 84% of the atoms' spin on one Ti, it has 5 O at 1.56 to 1.69 Å, and one O atom has moved 0.9 Å towards it. At a charge of +5, it has 5 O at 1.56 to 1.69 Å, and one O atom has moved 0.8 Å towards it.", "The defect's own relaxation in DD-RSH-CAM gained 0.15 eV at +5, 0.31 eV at +4, 0.16 eV at +3, 0.25 eV at +1 and 1.54 eV at −1.", "At a charge of +4 the defect can capture a hole from the valence-band top, which frees 3.96 eV. The atoms then move, by 1.5 amu^½ Å in mass-weighted distance, and give 1.25 eV to phonons, so the emission peaks at 2.71 eV. Of that relaxation, 0.40 eV is the correction for the cell's size, mostly for the ions' polarisation beyond it. The motion and its forces are only those within the cell. By the forces that set off that motion, the phonons' mean energy is 85 meV, and so the Huang–Rhys factor is 15. That makes the band 0.77 eV wide at half its height in the cold, and 0.80 eV at 300 K. The two states' parabolas cross 1.5 eV up, which is the classical barrier to capture without light. Any error in DD-RSH-CAM's gap passes into these energies. Stiff modes rule the phonons' mean energy, so the Huang–Rhys factor is a lower bound. This hybrid's light, as it's calculated here, wasn't checked against measurement.", "At a charge of +5 the correction for the cell's size is 0.4 eV. It takes the charge as a point, and hasn't been tested here at so high a charge, so what rests on that state is less sure than usual.", "These further numbers aren't settled. By DD-RSH-CAM's own states, at +5, +4, +3, +1 and −1, (+4/+3) lies 1.03 eV inside the conduction band."]}, "run_times": ["HSE06 single point, with a search for lower states, in our DFT code (72 atoms): 349 s on 8 vCPUs (AMD EPYC).", "HSE06 relaxation, with a search for lower states, in our DFT code, 8 runs (72 to 73 atoms): 170 to 4,047 s each on 8 vCPUs (AMD EPYC, Intel Xeon).", "HSE06 band edges of the host in our DFT code (6 atoms): 8 s on 16 vCPUs (AMD EPYC).", "HSE06 relaxation of the host's own cell in our DFT code (6 atoms): 70 s on 8 vCPUs (Intel Xeon).", "HSE06 band edges of the host in our DFT code (6 atoms): 18 s on 8 vCPUs (AMD EPYC).", "DD-RSH-CAM single point, with a search for lower states, in our DFT code, 2 runs (72 to 73 atoms): 216 to 396 s each on 8 vCPUs (AMD EPYC, Intel Xeon).", "DD-RSH-CAM relaxation, with a search for lower states, in our DFT code, 9 runs (72 to 73 atoms): 197 to 3,353 s each on 8 vCPUs (AMD EPYC, Intel Xeon).", "DD-RSH-CAM band edges of the host in our DFT code (6 atoms): 13 s on 16 vCPUs (AMD EPYC).", "DD-RSH-CAM relaxation of the host's own cell in our DFT code (6 atoms): 35 s on 8 vCPUs (AMD EPYC).", "DD-RSH-CAM band edges of the host in our DFT code (6 atoms): 32 s on 8 vCPUs (AMD EPYC).", "HSE06 single point of a reference in our DFT code (4 atoms): 20 s on 8 vCPUs (AMD EPYC).", "r²SCAN single point, with a search for lower states, in our DFT code, 2 runs (72 to 73 atoms): 30 to 41 s each on 8 vCPUs (AMD EPYC).", "r²SCAN single point of a reference in our DFT code (4 atoms): 3 s on 8 vCPUs (AMD EPYC)."]}